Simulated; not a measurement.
{"formula": "Bi2O3", "space_group": "P2_1/c", "property": "point defect", "of": {"defect": "interstitial Bi"}, "method": {"name": "r²SCAN supercell at one k-point, searched from several starting structures in PBEsol, relaxed in VASP, given its energies by single points in our DFT code, corrected for its size, and set against HSE06's band edges", "program": "VASP 6.6.1 for the supercells' structures, with our DFT code for their energies, our DFT code for the band edges and the permittivity, and pydefect 0.10.1 for the correction", "known_error": "This sort of defect wasn't checked systematically, but donors' levels deeper than 0.1 eV were 0.4 eV from measured ones on average, and anion vacancies' 0.6 eV; formation energies were 0.5 eV off for Schottky and Frenkel pairs, nearly all in halides, and a like calculation of neutral oxygen vacancies was 0.8 eV off. All those tests but the oxygen vacancies' had VASP's energies for the supercells, and not our DFT code's. The cells weren't relaxed again in our DFT code, which would usually change the energies only slightly. A capture's relaxation and emission peak are more sensitive to that."}, "notes": ["Charges from +3 to −1 were calculated, in a supercell of 60 atoms whose images lie 10.1 Å apart. There, at one mean-value k-point, away from Γ, VASP relaxed 22 defect structures with PBEsol, and then, with r²SCAN, the best at each charge that the defect held. A relaxation stops, often at its first step in the second functional, once it is predicted to gain under 4 meV more in the first or 8 meV in the second, and that gain is counted. One that runs out of steps may have up to 50 meV left. The size correction (after Kumagai and Oba) uses a static permittivity of 22 to 42 by axis.", "The remaining notes are on the crystal's structure and ground state.", "With spin–orbit coupling a gap in r²SCAN is usually too narrow, so it needn't be nearer the real one than the gap without."], "caution": "Some of these results are doubtful; see the notes after them.", "structure": {"cell": {"a": 5.869, "b": 8.224, "c": 7.514, "beta": 112.92}, "sites": [["Bi", "4e", 0.0239, 0.1822, 0.3624], ["Bi", "4e", 0.4588, 0.5418, 0.723], ["O", "4e", 0.2321, 0.5287, 0.991], ["O", "4e", 0.265, 0.5478, 0.373], ["O", "4e", 0.2771, 0.1964, 0.2086]], "relaxed_in": "r²SCAN", "starting_structure": "a measured one from the Crystallography Open Database"}, "values": {"host_band_gap_eV": 3.37, "stable_charges": null, "transition_levels": [{"charges": "+3/+2", "above_valence_band_eV": 1.97, "below_conduction_band_eV": 1.4}, {"charges": "+2/+1", "above_valence_band_eV": 2.06, "below_conduction_band_eV": 1.31}, {"charges": "+1/-1", "above_valence_band_eV": 2.28, "below_conduction_band_eV": 1.09}], "formation_energy_with_fermi_level_at_valence_band_top_eV": {"+3": -1.58, "+2": 0.39, "+1": 2.45, "0": 4.83, "-1": 7.01}, "formation_energy_with_fermi_level_in_mid_gap_eV": 3.48, "growth_for_these_energies": {"favours_the_defect": "most", "chemical_potentials_from_elements_at_0_K_eV": {"Bi": 0.0}, "in_equilibrium_with": ["elemental Bi"]}, "opposite_growth": {"chemical_potentials_from_elements_at_0_K_eV": {"Bi": -1.56}, "in_equilibrium_with": ["O₂ gas at 1000 K and 1 bar"], "adds_to_formation_energy_eV": 1.56}, "unpaired_electrons": {"+3": 0, "+2": 1, "+1": 0, "-1": 0}, "capture_of_a_carrier": {"charge_before": 2, "captures": "hole", "zero_phonon_line_eV": 1.97, "relaxation_energy_eV": 0.72, "mean_phonon_energy_meV": null, "huang_rhys_factor": null, "classical_barrier_to_nonradiative_capture_eV": null, "emission_peak_if_radiative_eV": 1.25, "emission_width_at_300_K_eV": 0.48}}, "ground_state": {"method": "r²SCAN", "program": "our DFT code", "energy_above_hull_meV_per_atom": 0, "magnetic_order": "none"}, "notes_on_the_results": {"notes": ["Aligned by the mean electrostatic potential, HSE06's valence-band top lies 0.45 eV below r²SCAN's, and its conduction-band bottom 0.18 eV above r²SCAN's, whose gap is 2.74 eV with the supercell's settings. These values leave out spin–orbit coupling, which narrows the ground state's gap by 0.28 eV. Unless it is said below, a deep level stays put while those edges move, so its depth changes by that edge's shift.", "The formation energies and levels are from single points in our DFT code with r²SCAN, at the same k-point, on the structures that VASP relaxed: the perfect cell's and the defect's at charges of +3, +2, +1, 0 and −1. The elements' energies are our DFT code's too, as the chemical potentials are. The structures, the spins, the orbitals that decide which states count and the relaxation that follows a capture are VASP's. So are r²SCAN's own gap and band edges above.", "The level (+1/−1) takes more than one electron at once, but there the charge 0 lies 0.10 eV higher, so near that a negative U isn't shown.", "At a charge of +3, it has 5 O at 2.25 to 2.55 Å. At a charge of +2, with one unpaired electron and 42% of the atoms' spin on one Bi, it has 4 O at 2.31 to 2.39 Å. At a charge of +1, it has 4 O at 2.34 to 2.40 Å. At a charge of −1, it has 2 O at 2.30 to 2.36 Å, and one Bi atom has moved 1.2 Å away from it.", "At a charge of +2 the defect can capture a hole from the valence-band top, which frees 1.97 eV. The atoms then rearrange, by 56.0 amu^½ Å in mass-weighted distance, and give 0.72 eV to phonons, so the emission peaks at 1.25 eV. Of that relaxation, 0.17 eV is the correction for the cell's size, mostly for the ions' polarisation beyond it. The motion and its forces are only those within the cell. An atom moves by 1.5 Å or more, so that distance is too long if a like site lies nearer. By the forces that set off that motion, the phonons' mean energy is 32 meV, and so the Huang–Rhys factor is 22. That makes the band 0.36 eV wide at half its height in the cold, and 0.48 eV at 300 K. The two states' parabolas cross 0.55 eV up, which is the classical barrier to capture without light. Any error in HSE06's gap passes into these energies. One pair of parabolas doesn't describe so long a move, so the phonons' energy, the Huang–Rhys factor and the barrier can't be trusted. In our tests in GaN, this method's emission peaks were 0.15 to 0.9 eV too low.", "A separate search, for the crystal's doping limits, found this defect lower, with a formation energy at the valence-band top of −2.31 eV at a charge of +5 and −1.73 eV at +4 (for a charged state, that is VASP's energy plus the two codes' difference in this study). So which charges are stable isn't settled, nor is any level or energy that this undercuts.", "These numbers aren't settled, and are only for information. The charges that came out stable are +3, +2, +1 and −1.", "O₂ is taken as no richer than at 1000 K and 1 bar, and all else is at 0 K. With the Fermi level less than 0.53 eV above the valence-band top its energy is below zero, so it would form until it had pushed the Fermi level back.", "The charge +2 is stable by only 0.05 eV, which is within this method's error, so it may not be stable at all. Each charge's spin was chosen in PBEsol, at a k-point that splits degenerate levels, so a higher one may be the true one. Only its likeliest places were calculated, so a lower one may have been missed. Only the nearest neighbours are listed, so longer bonds may be left out. In such a compound of Bi, HSE06's gap may be too wide as well as too narrow, and the levels' depths err with it. The edges' error also passes into the formation energies of charged states, and of those with a shallow or localised carrier.", "The remaining notes are on the crystal's structure and ground state.", "Without spin–orbit coupling, a wide gap in r²SCAN of an oxide of Bi is typically within about 10% of the measured edge of absorption."]}, "run_times": {"this_property": ["Our DFT code, r²SCAN single point, 7 runs: from 8 s (20 atoms, 36 k-points) to 98 s (61 atoms, 1 k-point, spin-polarised) on 4 vCPUs (Intel Xeon), summing to 6.6 min.", "Our DFT code, HSE06 single point with band energies (20 atoms, 36 k-points, bands at 4 k-points): 87 s on 16 vCPUs (AMD EPYC).", "Our DFT code, r²SCAN single point with band energies (20 atoms, 60 k-points, bands at 4 k-points): 14 s on 4 vCPUs (Intel Xeon).", "Our DFT code, r²SCAN DFPT Γ-point phonons, permittivity and Born charges with their ground state (20 atoms, 48 k-points, 48-point k-mesh for the density and further k-points of its own for the field's response): 55 s on 16 vCPUs (AMD EPYC).", "pydefect, finite-size charge corrections, 26 runs: 2 to 3 s each on 4 vCPUs, summing to 69 s.", "Its runs, timed or not, include those on the perfect crystal, and any on an element, but not those behind its hull of competing phases."]}}